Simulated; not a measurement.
{"fragment": "Mo(PF3)4", "formula": "MoP4F12", "face": "β-Mo₂N(001)", "about": "Part of a network of reactions for the thermal atomic layer deposition of Mo2N on itself. The slab was cut from the crystal at rev-vdW-DF2's lattice (a = 4.244, c = 7.987 Å), and is 10.3 Å thick, with its lowest 67% of atoms held and Mo and N outermost. In rev-vdW-DF2 it had the lowest surface energy of 12 endings with the film's own formula, of 8 low-index faces that aren't polar, each in its smallest cell. In rev-vdW-DF2's tests of this slab with Cl, CO and an adatom, a finer k-mesh than the energies' moved an energy of adsorption by up to 0.03 eV (1.3%), a wider cell (where the site was the same) by 0.01 eV (0.4%), and more held layers by 0.01 eV (0.6%), where the percentages are of those energies' mean size. In rev-vdW-DF2 3.5% of the bulk crystal's phonon modes are imaginary, down to 125i cm⁻¹, so it may distort, though this slab didn't. By that functional's static energies this ending would take up more N wherever the film is stable, so a lone fragment here binds to a face that would probably be partly covered. Vibrations are taken on a rigid slab, so by the reduced mass the stretch of a bond to one of its N, other than H's, can be a quarter or more too low. The film is taken to be this form of the crystal, though it may grow in another, or be amorphous.", "method": "Plane-wave PAW DFT. rev-vdW-DF2 made the structures and vibrations, from starts that learned potentials proposed, and r²SCAN+rVV10, optB88-vdW and RPBE are single points on those structures. optB88-vdW is close kin to rev-vdW-DF2, so their agreement shows little, and RPBE has no dispersion, so it binds large fragments too weakly. A star marks what is adsorbed. Each fragment is alone in its cell on a clean face, where a film that grows is crowded and rough. Energies are electronic, with no zero-point energy unless they say so. The slab is Mo108N54, with its lowest 108 atoms held, in a cell of 1.62 nm² by 27.5 Å, with a dipole correction. Its k-mesh is 2×2 shifted for structures and 2×2 shifted for energies, which are extrapolated from a Gaussian smearing of 0.2 eV. Each energy had a search for lower electronic states. rev-vdW-DF2's also tested for a magnet, and the other methods have spin only where it found one. Free molecules and solids were relaxed in rev-vdW-DF2 too, in cells and meshes of their own, and each method has one cutoff for them and the slab. Atoms count as bonded within 1.22 times the sum of their covalent radii plus 0.1 Å, and hollows of different stacking aren't told apart. Wavenumbers are with the slab held still, so by the reduced mass the stretch of a bond to one of its atoms is too low, by up to about half where that atom is much the lighter.", "search": "The learned potential PET-MAD relaxed 112 starts, which were made by docking it at random sites. It then tried 96 changes to the lowest. Another learned potential relaxed 144 more starts. DFT relaxed 4 of the proposed structures.", "known_errors": ["Against 9 binding energies of H, O and small molecules on Ru, Rh and Ir, derived from measurements, the mean absolute error was 0.33 eV (29% of the mean size) in rev-vdW-DF2, 0.49 (43%) in r²SCAN+rVV10, 0.33 (29%) in optB88-vdW and 0.29 (25%) in RPBE. In rev-vdW-DF2, all of them were too strong. RPBE's error is mostly that of NH₃ and two alkanes, which it binds too weakly or not at all. In rev-vdW-DF2, 7 differences between them of over 0.2 eV (0.61 on average) were 25% off, and 100% had the right sign. So rev-vdW-DF2 missed our pass mark (0.2 eV and 25%, with differences under 50% off and 85% right in sign). Trends between faces are barely tested. No measured case had a halogen, a precursor or a large ligand, or was on Mo or a compound.", "In all 26 whole reactions that were checked against tabulated enthalpies (of metal halides, carbonyls and RuO₄), all four methods put the way from the gaseous precursor to the film too far uphill, by a mean 1.6 to 1.9 eV a molecule (47% to 57% of the mean size). Their spread doesn't show this error, and how it's shared among the steps is unknown.", "A random 75 early fragments were searched again, about three times as hard and from another seed. In rev-vdW-DF2 that found a state over 0.1 eV lower (3% of a mean formation energy) in 6 of them, by at most 0.8 eV. The larger ones among them had had about 50 to 65 starts on PET-MAD, where later ones have 112."], "first_starts_that_became_something_else_on_PET-MAD": {"Mo(PF2)(PF3)3* + F*": 18, "Mo(PF2)2(PF3)2* + 2 F*": 13, "Mo(PF2)2F(PF3)2* + F*": 9, "Mo(PF2)(PF)(PF3)2* + 3 F*": 6, "others": 43}, "formation_energy_eV": {"reaction": "Mo(solid) + 12 HF(g) + 4 PH3(g) → Mo(PF3)4* + 12 H2(g)", "rev-vdW-DF2": -10.0, "r²SCAN+rVV10": -11.41, "optB88-vdW": -10.75, "RPBE": -5.88, "range": "5.53 eV, 58% of their mean size (1.41 eV without RPBE)", "signs": "agree"}, "in_rev-vdW-DF2": {"bonded": "Mo to 4 Mo; P to 1 Mo (×4)", "bonds_to_the_slab_Å": {"Mo1–Mo(s)": [2.89, 2.89, 2.96, 2.96], "P3–Mo(s)": [3.04], "P7–Mo(s)": [3.02], "P11–Mo(s)": [3.04], "P15–Mo(s)": [3.03]}, "own_bonds_Å": {"Mo1–P3": 2.34, "F2–P3": 1.59, "P3–F4": 1.61, "P3–F5": 1.61, "Mo1–P7": 2.35, "F6–P7": 1.61, "P7–F8": 1.59, "P7–F9": 1.61, "Mo1–P11": 2.34, "F10–P11": 1.59, "P11–F12": 1.61, "P11–F13": 1.61, "Mo1–P15": 2.35, "F14–P15": 1.61, "P15–F16": 1.61, "P15–F17": 1.59}, "bader_charge_e": -1.01, "bader_charges_e": {"Mo1": 0.5, "F2": -0.79, "P3": 2.04, "F4": -0.81, "F5": -0.81, "F6": -0.81, "P7": 2.03, "F8": -0.79, "F9": -0.81, "F10": -0.79, "P11": 2.04, "F12": -0.81, "F13": -0.81, "F14": -0.81, "P15": 2.03, "F16": -0.81, "F17": -0.79}, "work_function_eV": {"clean": 4.16, "with_it": 5.24}, "d_band_centre_of_the_bonded_atoms_when_clean_eV": -0.31, "largest_move_of_a_slab_atom_Å": 0.08, "wavenumbers_cm-1": "30 35 38 53 57 70 74 79 82 86 88 108 113 113 122 178 190 190 191 202 213 218 220 221 292 296 307 313 319 322 355 362 374 376 379 479 479 480 497 704 709 712 716 735 744 748 752 758 775 776 834", "poses_and_their_eV_above_it_on_the_structures_mesh": [["Mo to 4 Mo; P to 1 Mo (×4)", 0.0], ["Mo to 4 Mo and 1 N; P to 1 Mo", 0.3], ["Mo to 4 Mo", 0.55]], "structure_Å": "Mo1 0.00 0.00 1.81; F2 -0.02 -2.13 4.41; P3 0.00 -2.11 2.82; F4 1.20 -3.17 2.70; F5 -1.20 -3.18 2.68; F6 -3.24 1.20 2.54; P7 -2.17 0.00 2.70; F8 -2.26 0.00 4.29; F9 -3.24 -1.20 2.54; F10 -0.01 2.13 4.41; P11 0.00 2.11 2.82; F12 -1.20 3.18 2.68; F13 1.20 3.18 2.69; F14 3.23 -1.20 2.56; P15 2.17 0.00 2.72; F16 3.23 1.20 2.56; F17 2.24 0.00 4.31; Mo(s) 2.06 0.00 -0.32; Mo(s) -2.05 0.00 -0.32; Mo(s) 0.01 -2.05 -0.23; Mo(s) 0.01 2.05 -0.23"}, "doubts": ["Some of these results are doubtful; see the notes after them."], "notes_on_the_results": {"doubts": ["In DFT 1 of its 4 starts didn't stay whole, and the lowest of those became Mo(PF3)3* + PF3*, so this minimum may be a high and short-lived one, whose energy is no guide to how strongly the face binds it."]}, "run_times": ["a search for a fragment's poses with the learned potential PET-MAD (179 atoms): 2,379 s on 16 vCPUs (AMD EPYC).", "relaxations with a learned potential, and not DFT (179 atoms): 54 s on one shared H100.", "rev-vdW-DF2 relaxation of a slab, 5 runs (162 to 179 atoms): 446 to 1,409 s each on 16 vCPUs (AMD EPYC, Intel Xeon).", "rev-vdW-DF2 single point on a slab, with a search for lower electronic states, 3 runs (162 to 179 atoms): 73 to 1,353 s each on 16 vCPUs (AMD EPYC, Intel Xeon).", "r²SCAN+rVV10 single point on a slab, with a search for lower electronic states, 2 runs (162 to 179 atoms): 229 to 333 s each on 16 vCPUs (AMD EPYC).", "optB88-vdW single point on a slab, with a search for lower electronic states, 2 runs (162 to 179 atoms): 88 to 268 s each on 16 vCPUs (Intel Xeon).", "RPBE single point on a slab, with a search for lower electronic states, 2 runs (162 to 179 atoms): 68 to 218 s each on 16 vCPUs (AMD EPYC, Intel Xeon).", "rev-vdW-DF2 force constants of an adsorbate by finite differences in the DFT code, 3 runs (179 atoms): 1,471 to 5,213 s each on 16 vCPUs (AMD EPYC, Intel Xeon)."]}